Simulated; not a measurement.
{"what": "The passage of one Mg atom through monolayer 1H-MoTe₂ with O in place of one Te of the upper face.", "series": ["Metals through monolayer 1H-MoTe₂ with O in place of one Te of the upper face (the metal changes)", "Mg through openings in monolayer 1H-MoTe₂ (the opening changes)", "Mg through sheets with O in place of one chalcogen of the upper face (the sheet changes)"], "method": "Plane-wave PAW DFT in our DFT code, with a smooth cutoff about 540 eV, Gaussian smearing of 0.01 eV, a dipole correction and a search for lower electronic states at each minimum and top. Structures, and every value that names no other method, are from r²SCAN+rVV10 on Γ alone, at its own lattice constant. The values of HSE06+rVV10, rev-vdW-DF2, RPBE are single points at those structures, and not their own minima or saddles. HSE06's rVV10 has our DFT code's own fitted damping. RPBE has no dispersion. Each value under energies includes the change that r²SCAN+rVV10 gave on a Γ-centred 3×3 k-mesh. The periodic cell is neutral, with one guest, and the sheet free-standing, with no substrate, metal film or field. Energies are static, with no zero-point or thermal terms, and with collinear spin and no spin–orbit coupling.", "search": "The learned potential PET-MAD-S 1.6 proposed the structures: it dropped the atom on up to ten spots of each face (or of one, where they're alike) and put it at 16 random places in the sheet, all within 2.6 Å of the defect's middle, and relaxed 15 ways through, of which 3 had their minima relaxed in DFT. The minima and tops given here were then relaxed in r²SCAN+rVV10, with every atom free and the cell fixed, the tops by a climbing elastic band. The atom was also dropped into the widest channel in r²SCAN+rVV10 itself. The path is the lowest over all those hops, which may be joined through copies by symmetry. Hops that looked far lower than the highest weren't climbed. No path was tried on which the atom stays behind in place of one of the sheet's, so a lower route may exist. The landings and the path were chosen on the coarser k-mesh. In choosing the deepest minimum, one more within 0.15 eV of the lowest was also compared on the finer one.", "lab_check": "The barriers are unchecked, as we found no measured one for a metal's passage through a known opening. Against related measurements, mostly on supported sheets or bulk crystals, r²SCAN+rVV10 missed two of our marks. Taking a top under the free atom's energy plus 0.3 eV as passable, it gave 4 of 5 reported outcomes (3 of them inferred with DFT's help), but not the only one that was blocked, Au at bilayer silica. For K on graphene it gave a binding 46% (0.46 eV) stronger, and a height just over 7% lower, than those on graphite, against marks of 25% and 7%. It met our marks on 6 bond lengths in graphene's holes (1.2% off on average; 4 are EXAFS fits of N-doped carbon powders) and on adatoms' sites and magnetism (5 of 6 right, but not Co's site).", "known_errors": "The search can miss a lower path or minimum. A second one, with other random starts and twice the effort, moved 5 of 58 random cases' barriers by over 0.1 eV: one down by 0.4 eV (53%), and four up by 8 to 14%. Another learned potential led DFT to a barrier over 0.1 eV lower in 2 of 27 (by 4 to 5%), and to such a deeper minimum in 1 of 28 (by 7% of its binding). Cells about twice as large moved 10 barriers by 0.05 eV on average (1.5% of their mean, but 45% of the smallest), and their binding energies by up to 7%, though the cases that depend most on the k-mesh weren't among them. In 4 cases VASP, on the same structures, differed by up to 0.02 eV in the barrier (at most 8%) and up to 0.13 eV in the binding energy (29% of that one).", "definitions": "A minimum counts if the guest has pulled none of the sheet's atoms from its place and lies within 3.4 Å of the defect's axis, or else only where no other was found. A landing is the lowest such one that an atom dropped from that side relaxed into, which can lie within the sheet, or at which the proposed paths stopped at over 2.3 Å from the middle on that side, if the way from there has the same top. A barrier is the path's top over that landing, so it leaves out the energy to get away again afterwards. The binding energy is the free atom's and the empty sheet's, less that of the deepest minimum that counts, which needn't lie on the path. A height is over the sheet's middle plane, as that lies about the atom. The solid metal is hcp Mg.", "empty_sheet": {"cell": "Mo21O1Te41", "unstrained_lattice_constant_A": 3.54, "faces_are_alike": false, "widest_straight_channel_radius_to_the_nuclei_A": 1.92, "cell_moment_muB": {"r²SCAN+rVV10": 0.0, "HSE06+rVV10": 0.0, "rev-vdW-DF2": 0.0, "RPBE": 0.0}, "highest_filled_and_lowest_empty_level_from_the_upper_vacuum_eV": {"r²SCAN+rVV10": [-5.13, -4.0], "HSE06+rVV10": [-5.37, -3.89]}, "about": "This is the lowest form that was found from starts near the plain cut. One whose atoms have hopped to other sites could be lower.", "largest_move_as_the_opening_relaxed_A": 0.35}, "free_atom_moment_muB": {"r²SCAN+rVV10": 0.0, "HSE06+rVV10": 0.0, "rev-vdW-DF2": 0.0, "RPBE": 0.0}, "energies": {"barrier_from_above_eV": {"r²SCAN+rVV10": 2.69, "HSE06+rVV10": 2.47, "rev-vdW-DF2": 3.05, "RPBE": 2.88}, "barrier_from_below_eV": {"r²SCAN+rVV10": 1.66, "HSE06+rVV10": 1.5, "rev-vdW-DF2": 2.18, "RPBE": 2.17}, "binding_energy_eV": {"r²SCAN+rVV10": 1.32, "HSE06+rVV10": 1.3, "rev-vdW-DF2": 1.12, "RPBE": 0.69}, "top_over_the_free_atom_eV": {"r²SCAN+rVV10": 1.36, "HSE06+rVV10": 1.17, "rev-vdW-DF2": 1.93, "RPBE": 2.19}, "deepest_minimum_over_the_solid_metal_eV": {"r²SCAN+rVV10": 0.49}, "top_over_the_solid_metal_eV": {"r²SCAN+rVV10": 3.18}, "deepest_minimum_over_an_adatom_on_the_perfect_sheet_eV": {"r²SCAN+rVV10": -0.98, "HSE06+rVV10": -0.92, "rev-vdW-DF2": -0.84, "RPBE": -0.68}, "top_over_an_adatom_on_the_perfect_sheet_eV": {"r²SCAN+rVV10": 1.71, "HSE06+rVV10": 1.55, "rev-vdW-DF2": 2.21, "RPBE": 2.2}}, "agreement": {"barrier_from_above": "The 4 functionals span 0.58 eV (22% of r²SCAN+rVV10's value), and agree on the sign.", "binding_energy": "The 4 functionals span 0.63 eV (48% of r²SCAN+rVV10's value), and agree on the sign.", "top_over_the_free_atom": "The 4 functionals span 1.02 eV (75% of r²SCAN+rVV10's value), and agree on the sign."}, "rates": {"about": "log₁₀ of the passages a second of an atom at the upper landing, by Arrhenius's law with an assumed, and not calculated, attempt frequency of 10¹³ per second. It leaves out getting away on the far side, and the atom's leaving by easier ways.", "at_100_C": {"r²SCAN+rVV10": -23.3, "HSE06+rVV10": -20.4, "rev-vdW-DF2": -28.2, "RPBE": -25.9, "spread_in_decades": 7.8}, "at_400_C": {"r²SCAN+rVV10": -7.1, "HSE06+rVV10": -5.5, "rev-vdW-DF2": -9.8, "RPBE": -8.6, "spread_in_decades": 4.3}}, "landing_from_above": {"height_A": 3.09, "nearest_neighbours_A": {"O": [1.97]}, "guest_hirshfeld_moment_muB": 0.0, "guest_bader_charge_e": 0.91, "largest_move_of_a_sheet_atom_A": 0.1, "cell_moment_muB": {"r²SCAN+rVV10": 0.0, "HSE06+rVV10": 0.0, "rev-vdW-DF2": 0.0, "RPBE": 0.0}, "highest_filled_and_lowest_empty_level_from_the_upper_vacuum_eV": {"r²SCAN+rVV10": [-4.4, -3.96], "HSE06+rVV10": [-4.53, -3.85]}}, "landing_from_below": {"height_A": -4.3, "nearest_neighbours_A": {"Te": [3.22, 3.22, 3.34]}, "guest_hirshfeld_moment_muB": 0.0, "guest_bader_charge_e": 0.51, "largest_move_of_a_sheet_atom_A": 0.05, "cell_moment_muB": {"r²SCAN+rVV10": 0.0, "HSE06+rVV10": 0.0, "rev-vdW-DF2": 0.0, "RPBE": 0.0}, "highest_filled_and_lowest_empty_level_from_the_upper_vacuum_eV": {"r²SCAN+rVV10": [-4.57, -4.01], "HSE06+rVV10": [-4.73, -3.9]}}, "top_of_the_path": {"height_A": -2.53, "nearest_neighbours_A": {"Te": [2.5, 2.54, 2.66], "Mo": [3.13]}, "guest_hirshfeld_moment_muB": 0.01, "guest_bader_charge_e": 1.56, "sheet_bonds_opened": ["Mo–Te from 2.73 to 3.81 Å"], "largest_move_of_a_sheet_atom_A": 0.91, "cell_moment_muB": {"r²SCAN+rVV10": 0.0, "HSE06+rVV10": 0.0, "rev-vdW-DF2": 0.0, "RPBE": 0.0}, "highest_filled_and_lowest_empty_level_from_the_upper_vacuum_eV": {"r²SCAN+rVV10": [-4.55, -4.11], "HSE06+rVV10": [-4.97, -4.06]}, "energy_of_bending_the_sheet_alone_eV": 2.69}, "path": {"about": "From above to below, in r²SCAN+rVV10, without the finer mesh. Energies count from the landing from above, and the images' include the smearing's entropy.", "steps": [{"minimum_eV": 0.0, "height_A": 3.09, "nearest_neighbours_A": {"O": [1.97]}}, {"hop": "climbed", "top_eV": 1.21, "images_height_A": [3.09, 2.79, 2.36, 2.09, 1.98, 1.52], "images_eV": [0.0, 0.22, 1.0, 1.21, 0.91, 0.65], "images_cell_moment_muB": [0.0, 0.0, 2.0, 2.0, 0.0, 0.0]}, {"minimum_eV": 0.65, "height_A": 1.52, "nearest_neighbours_A": {"O": [1.92], "Te": [2.62, 2.92], "Mo": [2.83, 3.09, 3.14]}}, {"hop": "climbed", "top_eV": 2.23, "images_height_A": [1.52, 1.0, 0.34, -0.2, -0.74, -1.04, -1.07, -0.88], "images_eV": [0.65, 0.96, 1.52, 1.83, 1.98, 2.25, 2.05, 1.85], "images_cell_moment_muB": [0.0, 0.0, 0.0, 0.0, 0.0, 0.0, 0.0, 0.0]}, {"minimum_eV": 1.85, "height_A": -0.88, "nearest_neighbours_A": {"O": [2.26], "Te": [2.61, 2.63, 2.9, 2.98], "Mo": [2.67, 2.82, 2.92]}}, {"hop": "climbed", "top_eV": 2.62, "images_height_A": [-0.88, -1.11, -1.56, -1.8, -2.14, -2.53, -3.03, -3.65, -4.3], "images_eV": [1.85, 1.99, 2.35, 2.46, 2.56, 2.62, 2.16, 1.22, 1.01], "images_cell_moment_muB": [0.0, 0.0, 0.0, 0.0, 0.0, 0.0, 0.0, 0.0, 0.0]}, {"minimum_eV": 1.01, "height_A": -4.3, "nearest_neighbours_A": {"Te": [3.22, 3.22, 3.34]}}], "crosses_this_far_from_the_axis_A": 2.1, "higher_paths_tops_eV": [2.9, 3.09]}, "structures": {"about": "Cartesian positions in Å, from r²SCAN+rVV10, of the guest and of 24 of the sheet's atoms about its way.", "cell": [[15.928, 3.065, 0.0], [-10.619, 12.261, 0.0], [0.0, 0.0, 18.0]], "empty": ["Mo -1.58 0.92 -0.10", "O 0.00 0.00 0.85", "Te 0.00 0.00 -2.14", "Mo -3.54 4.06 0.02", "Te -1.72 2.95 1.76", "Te -1.78 3.04 -1.80", "Mo 3.52 -2.03 -0.02", "Mo 1.58 0.91 -0.10", "Te 3.41 0.01 1.76", "Te 3.52 0.02 -1.80", "Mo 0.00 4.06 -0.02", "Te 1.72 2.94 1.76", "Te 1.78 3.03 -1.80", "Te 0.00 6.09 1.82", "Mo 5.28 1.04 0.02", "Mo 3.54 4.05 0.02", "Mo -3.52 -2.03 -0.02", "Te -1.69 -2.96 1.76", "Te -1.75 -3.06 -1.80", "Te -3.40 0.02 1.76", "Te -3.52 0.02 -1.80", "Mo 0.00 -1.82 -0.10", "Te 1.69 -2.96 1.76", "Te 1.74 -3.06 -1.80"], "landing_from_above": ["Mg -0.07 0.32 2.89", "Mo -1.59 0.93 -0.12", "O 0.00 0.00 0.95", "Te 0.00 0.00 -2.12", "Mo -3.55 4.05 0.01", "Te -1.71 2.94 1.78", "Te -1.78 3.05 -1.81", "Mo 3.51 -2.03 -0.02", "Mo 1.60 0.92 -0.11", "Te 3.40 0.01 1.76", "Te 3.53 0.02 -1.81", "Mo 0.00 4.06 0.00", "Te 1.71 2.93 1.78", "Te 1.78 3.05 -1.80", "Te 0.00 6.09 1.82", "Mo 5.28 1.04 0.01", "Mo 3.55 4.04 0.01", "Mo -3.52 -2.03 -0.01", "Te -1.69 -2.95 1.77", "Te -1.75 -3.06 -1.80", "Te -3.39 0.02 1.77", "Te -3.53 0.02 -1.81", "Mo 0.00 -1.84 -0.11", "Te 1.68 -2.95 1.76", "Te 1.74 -3.06 -1.80"], "landing_from_below": ["Mg 0.00 2.47 -4.41", "Mo -1.58 0.92 -0.13", "O 0.00 0.01 0.83", "Te 0.00 -0.03 -2.19", "Mo -3.55 4.07 0.04", "Te -1.71 2.94 1.74", "Te -1.81 3.05 -1.81", "Mo 3.51 -2.03 -0.01", "Mo 1.58 0.91 -0.13", "Te 3.40 0.02 1.75", "Te 3.53 0.01 -1.81", "Mo 0.00 4.06 -0.05", "Te 1.71 2.94 1.74", "Te 1.81 3.04 -1.81", "Te 0.00 6.07 1.79", "Mo 5.28 1.04 0.02", "Mo 3.55 4.06 0.04", "Mo -3.52 -2.03 -0.02", "Te -1.70 -2.97 1.77", "Te -1.74 -3.07 -1.79", "Te -3.39 0.02 1.74", "Te -3.53 0.01 -1.81", "Mo -0.01 -1.82 -0.08", "Te 1.69 -2.95 1.77", "Te 1.73 -3.07 -1.79"], "top_of_the_path": ["Mg 0.38 1.96 -2.78", "Mo -1.65 0.72 -0.20", "O -0.09 -0.19 0.79", "Te -0.16 -0.47 -2.30", "Mo -3.57 4.09 0.00", "Te -1.61 2.92 1.54", "Te -1.86 3.03 -1.83", "Mo 3.51 -2.04 0.01", "Mo 1.46 0.66 -0.14", "Te 3.36 0.05 1.74", "Te 3.49 0.02 -1.82", "Mo 0.07 4.26 -0.23", "Te 1.72 2.92 1.44", "Te 2.07 3.74 -2.30", "Te 0.00 6.07 1.77", "Mo 5.27 1.08 -0.01", "Mo 3.65 4.16 -0.06", "Mo -3.55 -2.06 0.02", "Te -1.74 -3.01 1.83", "Te -1.83 -3.22 -1.75", "Te -3.37 0.01 1.77", "Te -3.61 -0.06 -1.85", "Mo -0.05 -2.03 -0.07", "Te 1.70 -2.97 1.82", "Te 1.78 -3.17 -1.75"]}, "run_times": ["relaxation with r²SCAN+rVV10 in our DFT code (3 atoms): 9 s on 8 vCPUs (AMD EPYC).", "starting structures, relaxed by the learned potential PET-MAD-S 1.6 (63 atoms): 37 s on 4 vCPUs (AMD EPYC).", "r²SCAN+rVV10 relaxations in our DFT code, with searches for lower electronic states, 16 runs (63 to 64 atoms): 151 to 1,852 s each on 16 vCPUs (AMD EPYC, Intel Xeon).", "a search for resting places and paths, by the learned potential PET-MAD-S 1.6 (64 atoms): 1,182 s on 8 vCPUs (AMD EPYC).", "r²SCAN+rVV10 climbing elastic band in our DFT code, with a search for lower electronic states at its top, 7 runs (64 atoms): 1,430 to 15,396 s each on 16 vCPUs (AMD EPYC, Intel Xeon).", "single points in our DFT code, with searches for lower electronic states, by r²SCAN+rVV10, rev-vdW-DF2, RPBE, 6 runs (1 to 64 atoms): 46 to 1,832 s each on 16 vCPUs (AMD EPYC, AMD EPYC 9755, Intel Xeon).", "HSE06+rVV10 single point in our DFT code, started from r²SCAN+rVV10's, with searches for lower electronic states, 3 runs (64 atoms): 62 to 90 s each on one H100.", "single points in our DFT code, with searches for lower electronic states, by r²SCAN+rVV10 (63 atoms): 1,085 s on 16 vCPUs (Intel Xeon).", "HSE06+rVV10 single point in our DFT code, started from r²SCAN+rVV10's, with searches for lower electronic states, 2 runs (1 to 63 atoms): 12 to 50 s each on one H200.", "r²SCAN+rVV10 relaxation of the solid metal in our DFT code (2 atoms): 24 s on 8 vCPUs (AMD EPYC)."]}